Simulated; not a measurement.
{"formula": "Nd2O2Se", "space_group": "P-3m1", "property": "relaxed structure and formation energy", "method": {"name": "r²SCAN", "program": "our DFT code", "known_error": "On compounds of trivalent lanthanides with 4f in the core in our tests, it missed measured volumes by 1.5% and five formation enthalpies by 0.1 eV per atom on average. Its competing phases and elements may have used any of our builds. Put on one zero, their energies agreed within 0.13 meV per atom in nine of ten, but about one magnetic run in fifty ended in another state."}, "notes": ["A learned potential took the relaxation's first steps, and DFT finished it. No distortion of lower symmetry was looked for, except any that an order of spins or orbitals brings, so the crystal may be unstable against one.", "The hull is built from a list of measured and predicted phases of these elements, in the same method. Most of those were relaxed by a learned potential and then loosely by DFT, which in a few left the potential's cell as it was.", "The formation energy is relative to double hcp Nd, O₂ molecules and trigonal Se.", "Nd is calculated as trivalent, with its 4f electrons held in the core, so their moment and levels are left out. Its PAW file is pslibrary's, regenerated with an added f projector that was set by agreement with VASP.", "Holding 4f in the core leaves false steps in formation energy from one lanthanide to the next. In our tests against measurement, and relative to La₂O₃, the sesquioxides in plain r²SCAN are bound too weakly by 0.4 eV for each Pr, 0.25 for Nd and 0.1 for Sm, and too strongly by up to 0.1 for Tb to Er and 0.2 for Tm. Gd's and Lu's, with 4f in the valence, are 0.15 and 0.2 too weak on that scale. The steps are smaller in alloys. The energy above the hull mostly cancels these steps. A frozen 4f shell overstates the lanthanides' contraction. In our r²SCAN tests against measured cells, insulators' volumes were typically 2% too large with Pr or Nd and 1 to 2% too small with Dy to Tm, against 0.5% too large with Y, La or Lu.", "The gap in r²SCAN is usually too narrow, but the 4f levels that are left out, above all Pr's and Tb's, can really lie inside a wide gap, and make the real one narrower still."], "caution": "Some of these results are doubtful; see the notes after them.", "structure": {"cell": {"a": 4.005, "c": 7.042}, "sites": [["Nd", "2d", "1/3", "2/3", 0.2885], ["O", "2d", "1/3", "2/3", 0.6255], ["Se", "1a", 0, 0, 0]], "relaxed_in": "r²SCAN", "before_relaxation": {"source": "a measured one from the Crystallography Open Database", "space_group": "P-3m1", "cell": {"a": 3.975, "c": 6.985}, "sites": [["Nd", "2d", "1/3", "2/3", 0.29], ["O", "2d", "1/3", "2/3", 0.62], ["Se", "1a", 0, 0, 0]]}}, "values": {"formation_energy_eV_per_atom": -3.303, "energy_above_hull_meV_per_atom": 0, "band_gap_eV": 2.51, "gap_is_direct": false, "least_direct_gap_eV": 3.1, "density_g_per_cm3": 6.78, "volume_Å3_per_atom": 19.57, "magnetic_order_without_4f_moments": "none", "dimensions_of_bonding": 3, "is_polar": false, "nearest_neighbours_Å": {"Nd–O": 2.37, "Nd–Se": 3.08}, "neighbours": {"Nd": "4 O (1 at 2.37 and 3 at 2.39 Å) and 3 Se at 3.08 Å", "O": "4 Nd (1 at 2.37 and 3 at 2.39 Å)", "Se": "6 Nd at 3.08 Å"}, "shortest_distances_of_other_pairs_Å": {"Nd–Nd": 3.77}, "lowest_mixture_of_other_formulas": [{"formula": "Nd2O3", "space_group": "Ia-3", "share_of_atoms": 0.5, "formation_energy_eV_per_atom": -3.616, "structure_is_from": "the Materials Project"}, {"formula": "Nd2OSe2", "space_group": "P2_1/c", "share_of_atoms": 0.5, "formation_energy_eV_per_atom": -2.752, "structure_is_by_analogy": true}], "energy_above_that_mixture_meV_per_atom": -119}, "measured": ["Measured at an unlisted temperature: a = 3.975 Å and c = 6.985 Å (Eick, Acta Crystallographica 13, 161, 1960; COD 2310833). The relaxed volume is 2.3% larger. In the measured cell, the relaxed fractional coordinates put every atom within 0.04 Å of its measured place.", "Measured: volume 19.12 Å³/atom (diffraction)."], "notes_on_the_results": {"notes": ["Through its 4 O and 3 Se, Nd shares edges with 12 Nd, and corners with 3 Nd.", "Learned potentials relaxed some other structures of this formula and put them higher, and DFT didn't calculate them, so one may still be lower. The nearest is in space group I4/mmm, and is estimated to lie about 20 meV per atom higher.", "The relaxed crystal is itself among the listed phases, one from the Materials Project, and the Materials Project or the COD lists a sample in its space group.", "No moments survive from a start with parallel spins.", "The band gap is indirect, from A to K. The least direct gap lies at Γ."]}, "run_times": {"relaxation_and_ground_state": ["Our DFT code, r²SCAN single point, 2 runs (5 atoms): 7 s (450 k-points) and 8 s (144 k-points, spin-polarised) on 4 vCPUs (AMD EPYC).", "Our DFT code, r²SCAN relaxation (5 atoms, 144 k-points, 5 steps): 8 s on 4 vCPUs (AMD EPYC).", "Our DFT code, r²SCAN single point with band energies, 2 runs (5 atoms, 144 k-points): 6 s (bands at 20 k-points) and 8 s (bands at 83 k-points) on 4 vCPUs (AMD EPYC).", "Together these used 2.5 vCPU-minutes."]}}